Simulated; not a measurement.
{"material": "amorphous SiO₂/largely crystalline HfO₂ with an oxide layer of 50% Sm and 50% Te", "family": "dipole layers between amorphous silica and largely crystalline hafnia", "design": {"dopant": "Sm", "codopant": "Te", "share": 50}, "added_cations_1e14_per_cm2": {"Sm": 3.63, "Te": 3.63}, "method": "Learned potentials made this structure. NEP89 quenched the two films, and PET-MAD relaxed them, and then, with every mass set to 25 u, melted the middle of the stack at 5000 K, held it at 3200 K for 4.5 ps, cooled it to 1400 K in 9 ps and then to 100 K, and relaxed it. r²SCAN in our DFT code at 500 eV (PAW, Γ point, dipole correction) then relaxed it for up to 12 steps, towards 0.12 eV/Å. Atoms tagged 0 stayed where the potentials put them, and those tagged 2 moved as one body. The undoped stacks' and crystalline oxides' values were calculated beforehand in our DFT code, with the same PAW files. A threshold shift is the vacuum step of a blank, which is the same stack with a layer of HfO₂, less this stack's. The learned potential is poor for open 4f shells, so it melted Y in place of Sm, and only the DFT relaxation tells the two apart. There Sm is trivalent, with its 4f electrons held in the core, so their levels are left out of the gap.", "check_against_measurements": "This method missed its check: for six elements, differences between mean shifts were 0.32 V off, where 0.25 was allowed and predicting no change gives 0.44. That supports a large change's direction, and not its size. The other quantities are unchecked. No measured shift was compared for Sm. No measured shift was compared for Te.", "limits": "There is no silicon channel, gate metal or fixed charge, and the layer was put at the interface by hand. The potentials have no explicit long-range electrostatics. PET-MAD's energies favour large dipoles more than r²SCAN's do, so it probably exaggerates differences between layers. The slab's free faces can set its gap. The melt's height is fixed by an assumed volume for each oxide, which the added thickness mostly repeats.", "note": "This is one small glass. Its step scatters from glass to glass by 0.6 to 1.2 V, depending on the layer, so only the mean of many is a prediction. A state's shares are as our DFT code divides it among the atoms, and another division would give other shares.", "caution": "Some of these results are doubtful; see the notes after them.", "zero_of_the_shifts": "The blank only adds HfO₂ to HfO₂, which should shift nothing, yet its vacuum step lies 0.26 ± 0.05 V from that of the stack with no layer, for an unknown cause. So the zero of these shifts is unsure by about that much, and those from the blank were mostly more negative than the measured ones.", "threshold_shift_of_all_cells_V": {"mean": -0.492, "standard_error": 0.078, "cells": 128, "mean_from_the_stack_with_no_layer": -0.228}, "r2SCAN": {"vacuum_step_hafnia_less_silica_eV": -1.255, "slab_gap_eV": 3.08, "highest_filled_state_shares": {"O": 0.87, "Si": 0.04, "Hf": 0.01, "Sm": 0.0, "Te": 0.09}, "lowest_empty_state_shares": {"O": 0.47, "Si": 0.01, "Hf": 0.06, "Sm": 0.01, "Te": 0.45}, "threshold_shift_V": -0.371, "largest_force_left_eV_per_angstrom": 0.116, "dopants": {"Sm": {"effective_coordination_number": 5.56, "oxygen_bond_angstrom": 2.349, "share_of_its_oxygens_on_Si": 0.42, "share_of_its_oxygens_on_Hf": 0.68}, "Te": {"effective_coordination_number": 3.47, "oxygen_bond_angstrom": 1.959, "share_of_its_oxygens_on_Si": 0.08, "share_of_its_oxygens_on_Hf": 0.85}}, "Si_O_Si_bridges": 44, "oxygens_on_one_Si": 8, "O_O_bonds": 0}, "structure_from_the_learned_potentials": {"cell_angstrom": [10.5, 10.5, 30.0], "elements": "O O O Si O Si Si Si O O O O O O Si O Si Si O O O O O O Si O Si O O Si Si Si O Si O O O Si Si O O O O O O O O Si O O O Si O Si O O O O O O Si O Si O Si O Si O Si O Si O O O O O O O Hf O O O O O O Hf Hf Hf O Hf O Hf O O Hf O O O O O O O O O O Hf O O Hf O O O O Hf O Hf Hf O O O O Hf O Hf O O Hf O O O Hf Hf O O Hf Hf Hf Hf O Hf Hf O O Hf O Sm O O Sm O O O Sm Te Te O O O O O Te O Sm O Te O", "tags": "1010001111111110011110001100010101011111001110111010111000000010011100001121121121221222111112221212112112221122111122222121122111112122222122211111111111111111111111", "positions_angstrom": [[5.919, 9.783, 13.727], [4.009, 0.845, 5.914], [9.848, 2.698, 13.052], [4.506, 9.771, 6.029], [3.148, 3.468, 6.382], [2.521, 4.906, 6.978], [2.186, 7.913, 11.053], [9.111, 2.944, 9.414], [2.993, 3.658, 14.01], [7.312, 6.408, 11.456], [7.855, 3.022, 10.422], [7.931, 8.821, 12.406], [1.894, 6.822, 12.218], [5.282, 5.954, 13.177], [2.061, 4.735, 14.704], [4.399, 2.02, 8.274], [7.486, 9.611, 6.22], [4.716, 1.108, 9.615], [8.269, 8.13, 17.05], [3.259, 0.735, 10.201], [5.204, 1.676, 14.76], [7.993, 0.663, 6.079], [10.472, 0.589, 6.464], [8.596, 8.468, 5.806], [7.44, 10.18, 13.176], [5.11, 5.343, 10.465], [9.773, 7.464, 6.362], [3.448, 8.718, 5.318], [9.188, 4.302, 8.492], [2.676, 0.5, 11.686], [3.411, 1.947, 6.977], [6.031, 5.463, 11.832], [0.634, 7.739, 5.473], [0.369, 2.805, 11.853], [2.069, 1.305, 7.635], [1.505, 1.57, 11.995], [9.769, 6.689, 12.153], [4.648, 0.319, 14.133], [0.622, 5.81, 12.449], [8.441, 10.356, 14.435], [2.666, 6.396, 6.27], [0.243, 10.16, 8.859], [8.927, 8.309, 10.167], [2.342, 9.377, 11.74], [0.864, 4.414, 11.669], [9.349, 5.873, 6.289], [5.653, 10.226, 9.663], [8.497, 7.542, 11.561], [0.934, 7.93, 10.086], [8.902, 1.745, 8.358], [5.454, 2.093, 10.657], [9.834, 4.478, 7.003], [3.402, 7.347, 10.138], [6.797, 2.427, 11.465], [10.386, 2.578, 10.298], [1.863, 9.152, 7.158], [10.144, 7.732, 7.939], [6.03, 9.548, 5.448], [9.42, 3.087, 6.198], [0.948, 4.583, 7.152], [9.185, 1.55, 6.757], [3.348, 5.159, 8.335], [4.351, 6.283, 9.363], [7.209, 9.273, 7.783], [2.166, 7.961, 6.044], [6.376, 3.826, 12.343], [10.257, 8.622, 9.265], [7.259, 1.102, 12.32], [1.078, 0.036, 7.519], [4.611, 9.432, 7.627], [5.838, 8.989, 8.581], [5.655, 7.423, 8.97], [6.1, 9.789, 18.786], [6.204, 5.848, 18.745], [1.699, 4.398, 24.63], [1.051, 3.158, 18.676], [3.658, 0.844, 17.38], [4.138, 0.889, 24.68], [2.427, 2.615, 17.3], [8.393, 4.457, 20.73], [1.734, 2.652, 22.673], [1.481, 1.229, 16.108], [1.698, 0.898, 24.626], [6.951, 7.893, 24.63], [6.904, 4.241, 15.755], [5.576, 4.392, 23.156], [0.327, 4.395, 23.154], [8.244, 6.141, 24.254], [3.14, 4.37, 20.824], [7.461, 2.568, 20.562], [3.582, 6.055, 19.099], [2.073, 6.106, 20.584], [3.764, 9.758, 15.012], [4.141, 4.391, 24.68], [5.575, 0.89, 23.158], [9.388, 0.894, 24.682], [3.409, 2.418, 19.35], [1.736, 9.643, 22.672], [0.494, 7.888, 20.885], [9.391, 4.393, 24.68], [3.854, 4.071, 17.341], [2.996, 7.855, 20.766], [9.707, 2.646, 22.864], [8.67, 9.97, 18.893], [8.423, 7.976, 20.576], [8.242, 9.641, 24.256], [9.712, 9.646, 22.866], [4.459, 2.641, 22.867], [7.333, 9.815, 20.589], [3.693, 10.109, 19.92], [6.986, 6.144, 22.671], [9.71, 6.144, 22.861], [0.854, 6.176, 18.882], [7.428, 6.236, 16.959], [5.93, 7.837, 20.958], [9.758, 4.253, 19.135], [8.241, 2.643, 24.257], [4.46, 9.64, 22.864], [6.987, 9.638, 22.673], [6.95, 4.395, 24.627], [1.7, 7.892, 24.624], [4.878, 0.947, 19.07], [1.736, 6.14, 22.668], [2.401, 9.804, 16.748], [0.547, 4.383, 20.947], [4.461, 6.141, 22.864], [0.324, 0.897, 23.157], [5.836, 0.893, 20.96], [1.05, 0.924, 20.95], [5.845, 4.496, 21.009], [1.89, 9.608, 20.479], [1.812, 2.777, 20.582], [9.392, 7.891, 24.677], [8.373, 0.864, 21.089], [0.327, 7.892, 23.152], [5.579, 7.89, 23.157], [2.991, 6.14, 24.252], [2.99, 2.643, 24.255], [4.14, 7.89, 24.681], [7.216, 6.119, 20.545], [2.992, 9.64, 24.254], [6.984, 2.642, 22.674], [6.947, 0.892, 24.627], [4.652, 4.27, 19.343], [5.861, 6.973, 16.144], [2.486, 6.02, 17.252], [1.511, 4.194, 16.161], [3.029, 6.03, 15.092], [5.101, 3.789, 14.424], [8.592, 6.064, 15.148], [9.57, 0.459, 16.674], [1.43, 9.485, 18.53], [4.53, 7.6, 14.71], [10.465, 0.409, 14.965], [7.922, 10.008, 17.164], [8.846, 2.584, 19.125], [0.847, 9.29, 15.467], [3.375, 8.053, 17.084], [0.716, 5.374, 14.021], [8.728, 6.203, 18.934], [8.794, 4.213, 15.3], [9.087, 4.553, 17.163], [4.578, 8.055, 19.237], [3.846, 0.693, 12.778], [9.86, 7.82, 19.223], [6.019, 2.672, 19.024]]}, "structure_after_r2SCAN": {"cell_angstrom": [10.5, 10.5, 30.0], "elements": "O O O Si O Si Si Si O O O O O O Si O Si Si O O O O O O Si O Si O O Si Si Si O Si O O O Si Si O O O O O O O O Si O O O Si O Si O O O O O O Si O Si O Si O Si O Si O Si O O O O O O O Hf O O O O O O Hf Hf Hf O Hf O Hf O O Hf O O O O O O O O O O Hf O O Hf O O O O Hf O Hf Hf O O O O Hf O Hf O O Hf O O O Hf Hf O O Hf Hf Hf Hf O Hf Hf O O Hf O Sm O O Sm O O O Sm Te Te O O O O O Te O Sm O Te O", "tags": "1010001111111110011110001100010101011111001110111010111000000010011100001121121121221222111112221212112112221122111122222121122111112122222122211111111111111111111111", "positions_angstrom": [[5.94, 9.974, 13.676], [4.009, 0.845, 5.914], [9.978, 2.81, 13.046], [4.506, 9.771, 6.029], [3.148, 3.468, 6.382], [2.521, 4.906, 6.978], [2.21, 7.985, 11.02], [9.104, 2.952, 9.404], [2.999, 3.687, 13.763], [7.296, 6.461, 11.388], [7.848, 3.094, 10.386], [7.9, 8.879, 12.358], [1.904, 6.885, 12.17], [5.315, 6.054, 13.136], [2.068, 4.755, 14.448], [4.399, 2.02, 8.274], [7.486, 9.611, 6.22], [4.743, 1.118, 9.603], [8.217, 8.54, 16.72], [3.276, 0.718, 10.138], [5.307, 1.931, 14.662], [7.993, 0.663, 6.079], [10.472, 0.589, 6.464], [8.596, 8.468, 5.806], [7.458, 10.274, 13.09], [5.079, 5.366, 10.465], [9.773, 7.464, 6.362], [3.448, 8.718, 5.318], [9.188, 4.302, 8.492], [2.729, 0.56, 11.638], [3.411, 1.947, 6.977], [6.035, 5.5, 11.806], [0.634, 7.739, 5.473], [0.437, 2.871, 11.793], [2.069, 1.305, 7.635], [1.531, 1.6, 11.927], [9.755, 6.743, 12.05], [4.723, 0.595, 14.031], [0.611, 5.884, 12.314], [8.486, 10.462, 14.326], [2.666, 6.396, 6.27], [0.243, 10.16, 8.859], [8.897, 8.364, 10.124], [2.436, 9.42, 11.761], [0.89, 4.487, 11.541], [9.349, 5.873, 6.289], [5.675, 10.234, 9.656], [8.462, 7.597, 11.51], [0.928, 8.007, 10.098], [8.902, 1.745, 8.358], [5.465, 2.136, 10.62], [9.834, 4.478, 7.003], [3.394, 7.392, 10.085], [6.788, 2.52, 11.439], [10.381, 2.584, 10.282], [1.863, 9.152, 7.158], [10.144, 7.732, 7.939], [6.03, 9.548, 5.448], [9.42, 3.087, 6.198], [0.948, 4.583, 7.152], [9.185, 1.55, 6.757], [3.348, 5.159, 8.335], [4.346, 6.297, 9.352], [7.209, 9.273, 7.783], [2.166, 7.961, 6.044], [6.412, 3.913, 12.308], [10.241, 8.643, 9.253], [7.317, 1.185, 12.237], [1.078, 0.036, 7.519], [4.611, 9.432, 7.627], [5.838, 8.989, 8.581], [5.655, 7.423, 8.97], [6.118, 10.155, 18.537], [6.109, 6.242, 18.543], [1.729, 4.776, 24.385], [1.082, 3.578, 18.462], [3.63, 1.086, 17.211], [4.168, 1.266, 24.435], [2.423, 2.841, 17.101], [8.415, 4.85, 20.514], [1.764, 3.029, 22.428], [1.494, 1.464, 15.874], [1.728, 1.276, 24.381], [6.981, 8.27, 24.386], [7.087, 4.568, 15.936], [5.606, 4.77, 22.912], [0.357, 4.772, 22.91], [8.274, 6.519, 24.01], [3.178, 4.734, 20.607], [7.455, 2.97, 20.289], [3.426, 6.299, 18.733], [2.076, 6.443, 20.356], [3.772, 10.096, 14.893], [4.171, 4.768, 24.436], [5.605, 1.268, 22.913], [9.418, 1.271, 24.437], [3.414, 2.758, 19.122], [1.766, 10.02, 22.427], [0.511, 8.295, 20.66], [9.421, 4.77, 24.435], [3.919, 4.241, 16.975], [3.032, 8.16, 20.482], [9.737, 3.023, 22.62], [8.66, 10.318, 18.62], [8.458, 8.347, 20.38], [8.272, 10.018, 24.011], [9.742, 10.024, 22.622], [4.489, 3.018, 22.622], [7.356, 10.204, 20.328], [3.742, 10.461, 19.755], [7.016, 6.521, 22.426], [9.74, 6.521, 22.616], [0.697, 6.542, 18.773], [7.421, 6.639, 16.725], [5.943, 8.2, 20.704], [9.766, 4.664, 18.924], [8.271, 3.02, 24.012], [4.49, 10.017, 22.619], [7.017, 10.015, 22.428], [6.98, 4.772, 24.382], [1.73, 8.269, 24.379], [4.89, 1.278, 18.846], [1.766, 6.517, 22.423], [2.366, 10.079, 16.496], [0.564, 4.735, 20.729], [4.491, 6.518, 22.619], [0.354, 1.274, 22.912], [5.867, 1.274, 20.719], [1.087, 1.286, 20.695], [5.853, 4.85, 20.747], [1.944, 9.958, 20.261], [1.841, 3.142, 20.351], [9.422, 8.269, 24.432], [8.396, 1.277, 20.775], [0.357, 8.27, 22.907], [5.609, 8.268, 22.912], [3.021, 6.518, 24.008], [3.02, 3.02, 24.011], [4.17, 8.268, 24.436], [7.194, 6.5, 20.312], [3.022, 10.017, 24.01], [7.014, 3.019, 22.429], [6.977, 1.269, 24.382], [4.652, 4.619, 19.078], [5.777, 7.276, 16.023], [2.165, 6.265, 16.947], [1.506, 4.247, 15.896], [3.06, 6.03, 14.843], [5.044, 4.146, 14.677], [8.49, 6.393, 14.865], [9.614, 0.821, 16.425], [1.505, 9.75, 18.321], [4.407, 7.856, 14.5], [10.485, 0.667, 14.71], [7.949, 10.41, 16.878], [8.757, 3.062, 18.753], [0.811, 9.53, 15.252], [3.216, 8.24, 16.651], [0.677, 5.45, 13.89], [8.623, 6.602, 18.669], [8.886, 4.596, 15.181], [9.552, 5.147, 16.869], [4.599, 8.322, 18.855], [3.933, 0.867, 12.654], [9.854, 8.184, 19.012], [5.995, 3.035, 18.776]]}, "notes_on_the_results": {"known_limit": "Where our DFT code holds a lanthanide's 4f shell in the core, it uses pslibrary's PAW files with an added f projector. That projector was set by agreement with VASP, so a repeat in VASP isn't wholly independent. "}, "run_times": ["melt and quench of 2 cells with the learned potential PET-MAD, 64 runs (166 atoms): 2,149 to 7,914 s each on 4 vCPUs (AMD EPYC, Intel Xeon).", "r²SCAN relaxation in our DFT code, 128 runs (166 atoms): 129 to 959 s each on 16 vCPUs (AMD EPYC, Intel Xeon).", "HSE06 single point in our DFT code, 4 runs (166 atoms): 522 to 1,186 s each on 16 vCPUs (AMD EPYC, Intel Xeon)."]}